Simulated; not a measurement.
{"formula": "CuScTeO6", "space_group": "P4_2nm", "property": "band gap", "method": {"name": "HSE06, without phonons or spin–orbit coupling, but for the values that name the coupling", "program": "dft", "known_error": "In our tests on nine magnetic oxides of copper, HSE06's gap was always wider than the measured one, by 1.4 eV on average."}, "notes": ["Whether the gap is direct is judged in the zone of the magnetic cell, which is twice as large as the crystal's primitive cell and folds its bands.", "That is with the moments along c, and is only an estimate, since a magnet's band edges may be other states in the two methods.", "The remaining notes are on the crystal's structure and ground state.", "r²SCAN can choose the wrong magnetic order, or give one to a crystal that really has none."], "structure": {"cell": {"a": 4.656, "c": 9.206}, "sites": [["Cu", "2a", 0, 0, 0], ["Sc", "2a", 0, 0, 0.3285], ["Te", "2a", 0, 0, 0.665], ["O", "4c", 0.1846, 0.1846, 0.8277], ["O", "4c", 0.196, 0.196, 0.5097], ["O", "4c", 0.2061, 0.2061, 0.1616]], "relaxed_in": "r²SCAN", "starting_structure": "a calculated one from the Alexandria database"}, "values": {"band_gap_eV": 1.95, "gap_type": "indirect", "least_direct_gap_eV": 2.03, "band_gap_with_spin_orbit_eV": 1.95}, "ground_state": {"method": "r²SCAN", "program": "dft", "energy_above_hull_meV_per_atom": 54, "band_gap_eV": 0.7, "band_gap_with_spin_orbit_eV": 0.7, "magnetic_order": "antiferromagnetic"}, "notes_on_the_results": {"notes": ["Spin–orbit coupling doesn't change the gap in r²SCAN on this structure, and so is taken not to change HSE06's."]}, "run_times": {"this_property": ["HSE06 single point with band energies (36 atoms, 20 k-points, bands at 8 k-points, spin-polarised): 3.0 min on 16 vCPUs (AMD EPYC)."]}}